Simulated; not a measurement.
{"formula": "CsMnNpCl6", "space_group": "Imma", "property": "Mössbauer parameters", "of": {"nucleus": "237Np"}, "method": {"name": "r²SCAN", "program": "dft", "known_error": "In our tests its isomer shifts missed 6 measured ones by 6 mm/s on average, of a range of 92."}, "notes": ["The parameters are for atoms at rest. They are calculated with harder PAW data than usual. Velocities are for the γ ray of 59.54 keV. They are calculated without the U, on the structure and in the magnetic order that r²SCAN+U gave. The coupling is eQVzz, for the ground level's tabulated quadrupole moment Q of +3886 mb (Stone, IAEA, INDC(NDS)-0833, 2021).", "The isomer shift is against NpAl₂, from the density at the nucleus by a straight line that is fitted to the measured shifts of 6 sites. So few sites, of which only one is in a metal, make the known error itself unsure. The one of Np(VI) was missed by 16 mm/s when it was left out of the fit. We haven't compared this nucleus's calculated couplings with measured ones.", "Spin–orbit coupling is left out, which can move the gradients at and beside Np. In our tests it moved some heavy elements' by next to nothing, and Bi's in Bi₂Se₃ by over half.", "The gradients are those of the magnetic state, whose order, uneven filling of the orbitals or slight distortion can give a site a gradient or an asymmetry that the structure's symmetry forbids.", "The remaining notes are on the crystal's structure and ground state.", "The ground state's moments on neptunium are the spins alone, without the orbital moments that spin–orbit coupling brings. The real moments on neptunium, and their order, may be quite different, or they may vanish.", "In our tests on five chlorides and bromides, the gap in r²SCAN with a U was up to 1.5 eV too narrow.", "With spin–orbit coupling a gap in r²SCAN+U is usually too narrow, so it needn't be nearer the real one than the gap without.", "r²SCAN+U can choose the wrong magnetic order, or give one to a crystal that really has none."], "caution": "The crystal's structure or ground state is in some doubt; see the notes after the results.", "values": {"sites": {"Np": {"isomer_shift_mm_per_s": 30, "quadrupole_coupling_mm_per_s": null}}}, "structure": {"cell": {"a": 9.446, "b": 10.004, "c": 13.713}, "sites": [["Cs", "4e", 0, 0.25, 0.5385], ["Mn", "4c", 0.25, 0.25, 0.25], ["Np", "4a", 0, 0, 0], ["Cl", "4e", 0, 0.25, 0.2885], ["Cl", "4e", 0, 0.25, 0.9106], ["Cl", "16j", 0.2253, 0.0668, 0.1175]], "relaxed_in": "r²SCAN+U (U = 1.7 eV on Mn and 1 eV on Np)", "starting_structure": "a calculated one from the Alexandria database"}, "ground_state": {"method": "r²SCAN+U", "program": "dft", "energy_above_hull_meV_per_atom": 92, "magnetic_order": "antiferromagnetic"}, "notes_on_the_results": {"notes": ["At Np the calculation gives a quadrupole coupling eQVzz of −45.05 mm/s, from Vzz = −23.0 along a and η = 0.47, with Vzz in 10²¹ V/m².", "No quadrupole coupling is given as a value, since the f shell may be partly filled, and this calculation can't be relied on for which of its orbitals are filled.", "No hyperfine field is given, since at Np it usually comes mostly from the 5f electrons' orbital moment, which needs spin–orbit coupling.", "The remaining notes are on the crystal's structure and ground state.", "The electrons with a U may settle in several states, and this is the lowest that a search found in this cell.", "The ground state's band edges weren't searched for again with spin–orbit coupling, so its gap with that may be too wide."]}, "run_times": {"this_property": ["r²SCAN single point, 2 runs (36 atoms, spin-polarised): 37 s (8 k-points) and 4.2 min (36 k-points) on 16 vCPUs.", "r²SCAN single point with electric field gradients, with its SCF unconverged (36 atoms, 36 k-points, spin-polarised, 800 eV cutoff): 17 min on 32 vCPUs (AMD EPYC).", "r²SCAN single point with electric field gradients (36 atoms, 36 k-points, spin-polarised, 800 eV cutoff): 4.1 min on 32 vCPUs (AMD EPYC).", "Together these used 13 vCPU-hours."]}}